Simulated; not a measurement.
{"formula": "CsSbS6", "space_group": "P2_1/c", "property": "effective masses", "method": {"name": "r²SCAN+rVV10 without spin–orbit coupling or phonons, as the bare bands' conductivity masses, averaged over each edge's carriers at 300 K", "program": "The DFT code and BoltzTraP2 26.3.1", "known_error": "We have no test on bands as narrow as its holes', whose masses depend strongly on the functional, and whose real carriers often hop as small polarons, while in our tests the electrons' masses of 12 semiconductors were 8% off HSE06's."}, "notes": ["A carrier's mass is the harmonic mean over directions.", "The distance to the next band is the least at one k-point, among the states within 0.1 eV of the edge.", "Coordinates of k are in the reciprocal axes of the conventional cell.", "The remaining notes are on the crystal's structure and ground state.", "The gap in r²SCAN+rVV10 is typically 20 to 30% too narrow, by our tests."], "structure": {"cell": {"a": 5.891, "b": 14.326, "c": 11.452, "beta": 109.07}, "sites": [["Cs", "4e", 0.2333, 0.0899, 0.3132], ["Sb", "4e", 0.4144, 0.0964, 0.8847], ["S", "4e", 0.0832, 0.1906, 0.572], ["S", "4e", 0.16, 0.615, 0.6191], ["S", "4e", 0.2268, 0.7269, 0.7381], ["S", "4e", 0.2576, 0.681, 0.9145], ["S", "4e", 0.2465, 0.0654, 0.6348], ["S", "4e", 0.3796, 0.5706, 0.3756]], "relaxed_in": "r²SCAN+rVV10", "starting_structure": "a calculated one from the Materials Project"}, "values": {"electron_mass_mₑ": 0.5, "electron_masses_by_direction_mₑ": {"along a": 0.18, "normal to the ab plane": 4.2, "along b": 13}, "electron_density_of_states_mass_mₑ": 1.9, "effective_density_of_conduction_states_at_300_K_per_cm3": 6.8e+19, "conduction_bottom_at": "near k = (0.5, 0.03, −0.43)", "distance_to_the_next_conduction_band_eV": 0.0, "hole_mass_mₑ": 3.2, "hole_masses_by_direction_mₑ": {"at 6° from the normal to the ab plane": 2.1, "along b": 3.9, "at 6° from a": 5.0}, "hole_density_of_states_mass_mₑ": 2.9, "effective_density_of_valence_states_at_300_K_per_cm3": 1.3e+20, "valence_top_at": "zone-boundary point k = (0.5, 0, 0)", "distance_to_the_next_valence_band_eV": 0.0}, "ground_state": {"method": "r²SCAN+rVV10", "program": "dft", "energy_above_hull_meV_per_atom": 0, "magnetic_order": "none"}, "run_times": {"this_property": ["r²SCAN+rVV10 single point with band energies, 7 runs (32 atoms, 12 k-points): from 9 s (bands at 1 k-point) to 1.8 min (bands at 320 k-points) on 16 vCPUs (AMD EPYC), summing to 7.9 min.", "BoltzTraP2, band interpolation and Boltzmann transport (32 atoms, 10 bands, 671 irreducible k-points): 13 s on 4 vCPUs (AMD EPYC).", "Together these used 2.1 vCPU-hours."]}}